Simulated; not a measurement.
{"formula": "NdCu3Fe4O12", "space_group": "Im-3", "property": "magnetic ground state among collinear orders", "method": {"name": "r²SCAN+U (U = 2.5 eV on Fe)", "program": "our DFT code", "known_error": "On oxides and halides with a U in our tests, it told rightly whether a magnet has a net moment or is an antiferromagnet in 158 of 184, missed measured ordered moments by 0.3 μB on average, and gave an order to 10 of 11 that really have none. Its competing phases and elements may have used one too. Put on one zero, their energies agreed within 0.13 meV per atom in nine of ten, but about one magnetic run in fifty ended in another state."}, "notes": ["The moments are spins alone, and a site's is that within a sphere whose radius is about 0.4 of its atom's shortest bond.", "The measured crystal that matches it was made under high pressure, and may be only metastable at normal pressure.", "Nd is calculated as trivalent, with its 4f electrons held in the core, so their moment and levels are left out. Its PAW file is pslibrary's, regenerated with an added f projector that was set by agreement with VASP.", "In our tests on oxides, the gap in r²SCAN with a U missed measured ones by 0.5 eV on average, and was about as often too wide as too narrow."], "caution": "Some of these results are doubtful; see the notes after them.", "values": {"magnetic_order_without_4f_moments": "antiferromagnetic", "kind_of_order_is_decided_in_this_method": true, "net_moment_without_4f_moments_μB_per_formula_unit": 0.0, "site_moments_without_4f_moments_μB": {"Fe": [3.91, -3.91]}, "list_of_orders": [{"order": "the ground state's order (spins opposed in all of the Fe–Fe pairs at 3.71 Å and none at 5.24 Å)", "energy_meV_per_magnetic_atom": -192}, {"order": "spins opposed in 2/3 of the Fe–Fe pairs at 3.71 Å and 2/3 at 5.24 Å", "energy_meV_per_magnetic_atom": -137}, {"order": "spins opposed in 1/3 of the Fe–Fe pairs at 3.71 Å and half at 5.24 Å", "energy_meV_per_magnetic_atom": -74}, {"order": "spins opposed in 1/3 of the Fe–Fe pairs at 3.71 Å and 2/3 at 5.24 Å", "energy_meV_per_magnetic_atom": -72}, {"order": "parallel spins", "energy_meV_per_magnetic_atom": 0}]}, "structure": {"cell": {"a": 7.401}, "sites": [["Nd", "2a", 0, 0, 0], ["Cu", "6b", 0, 0.5, 0.5], ["Fe", "8c", 0.25, 0.25, 0.25], ["O", "24g", 0, 0.1664, 0.3112]], "relaxed_in": "r²SCAN+U (U = 2.5 eV on Fe)", "starting_structure": "a measured one from the Crystallography Open Database"}, "ground_state": {"method": "r²SCAN+U", "program": "our DFT code", "energy_above_hull_meV_per_atom": 0}, "notes_on_the_results": {"notes": ["By their coarse meshes of k-points, the list's energies can be several meV off.", "Spins are opposed in all of the Fe–Fe pairs at 3.70 Å and in none at 5.23 Å. The spins form alternating (111) layers, 2.1 Å apart.", "This is the lowest state found from nine collinear starts. The list's distances and energies, per Fe, are from rougher runs with fewer k-points, on the structure relaxed from parallel spins. With the two compared states relaxed and with the full k-points, this state lies 192 meV per Fe below parallel spins. The list leaves out the state without moments, which lies at +2005. In the list, the states at −72 and 0 are metals."]}}